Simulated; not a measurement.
{"fragment": "(CH3)2NNH2", "formula": "C2H8N2", "covered_by": "N*, 6 in the cell, or 6.0 a nm²", "face": "Rh(111)", "about": "Part of a network of reactions for the thermal atomic layer deposition of Rh on itself. The slab was cut from the crystal at rev-vdW-DF2's lattice (a = 3.811 Å), and is 6.6 Å thick, with its lowest 50% of atoms held. In rev-vdW-DF2's tests of this slab with Cl, CO and an adatom, a finer k-mesh than the energies' moved an energy of adsorption by up to 0.01 eV (0.6%), a wider cell (where the site was the same) by 0.04 eV (2.1%), and more held layers by 0.06 eV (3.0%), where the percentages are of those energies' mean size. The clean slab has no moment in rev-vdW-DF2, but r²SCAN+rVV10 has a magnetic state that is 3 meV an atom lower, which isn't used.", "method": "Plane-wave PAW DFT in our DFT code. rev-vdW-DF2 made the structures and vibrations, from starts that learned potentials proposed, and r²SCAN+rVV10, optB88-vdW and RPBE are single points on those structures. optB88-vdW is close kin to rev-vdW-DF2, so their agreement shows little. RPBE has no dispersion, so it binds large fragments too weakly, to the slab and to each other. A star marks what is adsorbed. Energies are electronic, with no zero-point energy unless they say so. PET-MAD ran with D3 dispersion. The slab is Rh64, with its lowest 32 atoms held, in a cell of 1.01 nm² by 25 Å, with a dipole correction. Its k-mesh is 2×2 shifted for structures and 3×3 shifted for energies, which are extrapolated from a Gaussian smearing of 0.2 eV. Each energy had a search for lower electronic states. rev-vdW-DF2's also tested for a magnet, and the other methods have spin only where it found one. In a bond or a structure the slab's atoms are marked (s) and the layer's (l), and z is from the slab's highest atom under the layer alone. Atoms count as bonded within 1.22 times the sum of their covalent radii plus 0.1 Å, and hollows of different stacking aren't told apart. Wavenumbers are with the slab held still, so by the reduced mass the stretch of a bond to one of its atoms is too low, by up to about half where that atom is much the lighter. The layer is held still too, so the stretch of a heavy atom's bond to one of its light atoms can be several times too low. The layer's copies are spectators, and whatever the equation names is added to them. Every structure has that same count, which stay whole on the slab but are arranged anew, and its energy is taken against the layer alone, as its own search arranged it, which needn't be the lowest way. What is added can squeeze the spectators into the rest of a small cell, which can cost more than on a wide face at this coverage. Only a metal atom that is added, bare or in a complex, may bond to spectators, and not if one of its ligands is their like. Any other bond to one counts as another species, and so as another step. Whether such a layer would form, or last at a process's temperature, isn't tested here.", "the_layer_alone_in_rev-vdW-DF2": {"copies_by_their_bonds": {"N to 3 Rh": 6}}, "known_errors": ["Against 9 binding energies of H, O and small molecules on Ru, Rh and Ir, derived from measurements, the mean absolute error was 0.33 eV (29% of the mean size) in rev-vdW-DF2, 0.49 (43%) in r²SCAN+rVV10, 0.33 (29%) in optB88-vdW and 0.29 (25%) in RPBE. In rev-vdW-DF2, all of them were too strong. RPBE's error is mostly that of NH₃ and two alkanes, which it binds too weakly or not at all. In rev-vdW-DF2, 7 differences between them of over 0.2 eV (0.61 on average) were 25% off, and 100% had the right sign. So rev-vdW-DF2 missed our pass mark (0.2 eV and 25%, with differences under 50% off and 85% right in sign). Trends between faces are barely tested. No measured case had a halogen, a precursor or a large ligand, or was on Mo or a compound.", "That check is of clean faces. Among spectators only two values were checked, water's binding among O on Ru and CO's barrier to burning among O on Rh (with 0.44 of a layer, against the measured 0.5), and the mean absolute error was 0.18 eV (20% of the mean size) in rev-vdW-DF2, 0.33 (37%) in r²SCAN+rVV10, 0.18 (21%) in optB88-vdW and 0.27 (30%) in RPBE. These are too few for a pass.", "A lower arrangement may exist. A fragment that is no step's reactant has seldom had such a start.", "Of 161 random states and tops on covered faces, a search twice as long from another seed found one lower by over 0.1 eV for 29 (18%), by 1.12 eV at most, and only a higher one for 25. It found one for 1 of the 2 that had none.", "In 14 random cases with no spin in the narrower cells, VASP's r²SCAN+rVV10 gave the saddles' heights over their two ends within 0.008 eV of this program's on average (1.0% of their mean size), and 0.04 eV at worst."], "search": "The learned potential PET-MAD relaxed 56 starts, and then 32 changes to the lowest. Another learned potential relaxed the lowest again. DFT relaxed 5 of the proposed structures.", "reaction": "(CH3)2NNH2(g) → (CH3)2NNH2*", "its_energy_eV": {"covered": {"rev-vdW-DF2": -1.74, "r²SCAN+rVV10": -2.01, "optB88-vdW": -1.82, "RPBE": -0.38, "range": "1.63 eV, 110% of their mean size (0.27 eV without RPBE)", "signs": "agree"}, "clean": {"rev-vdW-DF2": -1.7, "r²SCAN+rVV10": -1.99, "optB88-vdW": -1.72, "RPBE": -0.36}}, "rise_from_the_clean_face_eV": {"rev-vdW-DF2": -0.04, "r²SCAN+rVV10": -0.02, "optB88-vdW": -0.09, "RPBE": -0.02, "range": "0.07 eV, of values near zero (0.07 eV without RPBE)", "signs": "too near zero to tell"}, "in_rev-vdW-DF2": {"bonded": "N to 1 Rh (×2)", "bonded_on_the_clean_face": "N to 1 Rh (×2)", "bonds_to_the_slab_Å": {"N5–Rh(s)": [2.41], "N10–Rh(s)": [2.12]}, "own_bonds_Å": {"C1–N5": 1.48, "N5–C6": 1.47, "N5–N10": 1.47}, "bader_charge_e": 0.37, "bader_charges_e": {"C1": 0.28, "N5": -0.62, "C6": 0.28, "N10": -0.66}, "work_function_eV": {"the_layer_alone": 6.04, "with_it": 4.36}, "wavenumbers_cm-1": "93 103 114 181 196 255 277 355 424 434 509 589 762 926 986 1073 1078 1088 1156 1205 1303 1381 1403 1420 1425 1439 1449 1544 2900 2904 3006 3016 3051 3054 3250 3350", "to_the_nearest_spectators_Å": ["H7–N(l) 2.32", "H12–N(l) 2.34", "N5–N(l) 2.90"], "structure_Å": "C1 0.00 0.00 2.94; H2 0.21 0.40 3.95; H3 -0.49 -0.98 3.02; H4 -0.66 0.68 2.39; N5 1.26 -0.19 2.19; C6 2.19 -1.03 2.97; H7 3.15 -1.12 2.45; H8 2.32 -0.60 3.98; H9 1.75 -2.04 3.05; N10 1.90 1.09 1.88; H11 2.78 1.19 2.41; H12 1.25 1.86 2.13; Rh(s) 0.89 -1.00 -0.05; Rh(s) 2.20 1.20 -0.22; N(l) 4.81 -1.86 1.01; N(l) -0.57 2.78 0.99; N(l) 0.87 -2.74 0.86"}, "run_times": ["a search for a fragment's layers with the learned potential PET-MAD (84 atoms): 974 s on 16 vCPUs (AMD EPYC).", "anneals by molecular dynamics, and relaxations with a learned potential, and not DFT (70 atoms): 98 s on one shared H100.", "relaxations with a learned potential, and not DFT, 2 runs (70 to 82 atoms): 1 s each on one shared H100.", "rev-vdW-DF2 relaxation of a slab in our DFT code, 10 runs (70 to 82 atoms): 39 to 367 s each on 16 vCPUs (AMD EPYC, Intel Xeon).", "rev-vdW-DF2 single point on a slab in our DFT code, with a search for lower electronic states, 4 runs (70 to 82 atoms): 27 to 678 s each on 16 vCPUs (AMD EPYC, Intel Xeon).", "a search for a fragment's poses with the learned potential PET-MAD (76 atoms): 372 s on 16 vCPUs (AMD EPYC).", "a search for a fragment's poses among spectators with the learned potential PET-MAD (82 atoms): 257 s on 16 vCPUs (Intel Xeon).", "r²SCAN+rVV10 single point on a slab in our DFT code, with a search for lower electronic states, 2 runs (70 to 82 atoms): 350 to 507 s each on 16 vCPUs (Intel Xeon).", "optB88-vdW single point on a slab in our DFT code, with a search for lower electronic states, 2 runs (70 to 82 atoms): 40 to 73 s each on 16 vCPUs (AMD EPYC).", "RPBE single point on a slab in our DFT code, with a search for lower electronic states, 2 runs (70 to 82 atoms): 54 to 114 s each on 16 vCPUs (AMD EPYC, Intel Xeon).", "rev-vdW-DF2 force constants of an adsorbate by finite differences in our DFT code, 2 runs (82 atoms): 513 to 2,286 s each on 16 vCPUs (AMD EPYC, Intel Xeon)."]}